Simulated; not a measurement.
{"formula": "LaCuGe", "space_group": "P6_3/mmc", "property": "relaxed structure and formation energy", "method": {"name": "r²SCAN", "program": "dft", "known_error": "On alloys and other crystals with few anions or none in our tests, it missed measured formation enthalpies by 0.05 eV per atom and volumes by 1.5% on average. Its competing phases and elements may have used one too. Put on one zero, their energies agreed within 0.13 meV per atom in nine of ten, but about one magnetic run in fifty ended in another state."}, "notes": ["A learned potential took the relaxation's first steps, and DFT finished it. No distortion of lower symmetry was looked for, except any that an order of spins or orbitals brings, so the crystal may be unstable against one.", "The hull is built from a list of measured and predicted phases of these elements, in the same method. Most of those were relaxed by a learned potential and then loosely by DFT, which in a few left the potential's cell as it was.", "In our tests the cohesive energies of 22 transition metals missed by 0.4 eV per atom on average, and a compound carries its elements' errors in proportion.", "The states at the Fermi level are averaged over about 0.1 eV.", "The formation energy is relative to double hcp La, fcc Cu and diamond Ge."], "caution": "Some of these results are doubtful; see the notes after them.", "values": {"formation_energy_eV_per_atom": -0.743, "energy_above_hull_meV_per_atom": 0, "cohesive_energy_eV_per_atom": 4.65, "band_gap_eV": 0.0, "states_at_fermi_level_per_eV_per_atom": 0.19, "unenhanced_sommerfeld_coefficient_mJ_per_K2_per_mol_of_atoms": 0.44, "density_g_per_cm3": 6.91, "volume_Å3_per_atom": 22.03, "magnetic_order": "none", "dimensions_of_bonding": 3, "is_polar": false, "nearest_neighbours_Å": {"Cu–Ge": 2.49, "La–Cu": 3.23}, "neighbours": {"La": "6 Cu at 3.23 Å and 6 Ge at 3.23 Å", "Cu": "3 Ge at 2.49 Å and 6 La at 3.23 Å", "Ge": "3 Cu at 2.49 Å and 6 La at 3.23 Å"}, "lowest_mixture_of_other_formulas": [{"formula": "La3Cu4Ge4", "space_group": "Immm", "share_of_atoms": 0.57, "formation_energy_eV_per_atom": -0.681, "structure_is_from": "OQMD"}, {"formula": "La4Ge3", "space_group": "I-43d", "share_of_atoms": 0.294, "formation_energy_eV_per_atom": -0.974, "structure_is_by_analogy": true}, {"formula": "LaCu13", "space_group": "Fm-3c", "share_of_atoms": 0.136, "formation_energy_eV_per_atom": -0.077, "structure_is_from": "the Materials Project"}], "energy_above_that_mixture_meV_per_atom": -58}, "structure": {"cell": {"a": 4.309, "c": 8.222}, "sites": [["La", "2a", 0, 0, 0], ["Cu", "2c", "1/3", "2/3", 0.25], ["Ge", "2d", "1/3", "2/3", 0.75]], "relaxed_in": "r²SCAN", "before_relaxation": {"source": "a calculated one from the Alexandria database", "space_group": "P6_3/mmc", "cell": {"a": 4.345, "c": 8.131}, "sites": [["La", "2a", 0, 0, 0], ["Cu", "2c", "1/3", "2/3", 0.25], ["Ge", "2d", "1/3", "2/3", 0.75]]}}, "notes_on_the_results": {"notes": ["Learned potentials relaxed some other structures of this formula and put them higher, and DFT didn't calculate them, so one may still be lower. The nearest is in space group P-6m2, and is estimated to lie about 25 meV per atom higher.", "The relaxed crystal is itself among the listed phases, one built by analogy with a form of CeCuGe.", "No lower state came from starting with parallel spins.", "Its electrons could fill whole bands, but these overlap the next by at least 0.72 eV."]}, "run_times": {"relaxation_and_ground_state": ["The learned potential PET-MAD, first guess at the structure, which DFT may not use (6 atoms): 10 s on 4 vCPUs (Intel Xeon).", "r²SCAN single point, 5 runs (6 atoms): from 7 s (81 k-points, spin-polarised) to 14 s (864 k-points) on 4 vCPUs (AMD EPYC), summing to 50 s.", "r²SCAN relaxation (6 atoms, 405 k-points, 5 steps): 17 s on 4 vCPUs (AMD EPYC).", "r²SCAN single point with band energies (6 atoms, 405 k-points, bands at 147 k-points): 25 s on 4 vCPUs (AMD EPYC).", "Together these used 6.8 vCPU-minutes."]}}